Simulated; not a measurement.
{"formula": "PbEuI4", "space_group": "C2/m", "property": "orbital make-up of the electronic states", "method": {"name": "r²SCAN+rVV10, with Löwdin's projections of the states", "program": "our DFT code", "known_error": "In our tests on 61 crystals, our DFT code and VASP agreed within 0.05 eV on a centre and 1 point on a share nine times in ten, but another choice of orbitals often changes a share by 10 to 60% of itself, and typically moves a centre by 0.1 eV, or by 0.3 for an early metal's d and 0.7 for a metal's p."}, "notes": ["Our DFT code projects the states on free atoms' orbitals, made orthogonal by Löwdin's method, and our own script averages over energy, so counts and shares are approximate.", "A shell's centre is the mean energy of the middle 80% of its filled states, over all its element's atoms, and its marks are the means around their 10% and 90% points. Its count includes its share of the bonds, so a formally empty shell has one too.", "Energies are from the valence-band top, and states are counted down to −12 eV, or −17 for Pb 6s, Pb 6p, Eu 5d and I 5p. A shell may have gaps between its marks, so its centre is a mean and needn't be a level. Weight in a distant band can pull a mark far out, and the centre too.", "The shares of the highest filled and the lowest empty state are means over any states that are degenerate with them. Those within 0.3 eV can differ, since a flatter band nearby can outweigh that state.", "The rest of the states lies in shells that aren't named, such as most elements' outer s, or in no orbital, as between the atoms. Most metals' empty p shells aren't projected on, so their neighbours' counts and shares take in part of that weight.", "The d shell of Eu is wide enough to take in part of the neighbours' states, so its weight in the filled states can be too high.", "These states are calculated without spin–orbit coupling, which would split Eu 4f, I 5p and Pb 6p, and could mix or swap the make-up of the band edges.", "The remaining notes are on the crystal's structure and ground state.", "r²SCAN can make the volume of a compound of divalent Eu 5% too small.", "r²SCAN puts europium's filled 4f states too high, so the real gap may be much wider than r²SCAN's.", "The ground state's two gaps alone don't show whether spin–orbit coupling has inverted the bands.", "With spin–orbit coupling a gap in r²SCAN+rVV10 is usually too narrow, unless the bands are inverted, so it needn't be nearer the real one than the gap without.", "r²SCAN+rVV10 can choose the wrong magnetic order, or give one to a crystal that really has none."], "caution": "The crystal's structure or ground state is in some doubt; see the notes after the results.", "structure": {"cell": {"a": 16.109, "b": 4.602, "c": 8.003, "beta": 119.67}, "sites": [["Pb", "2a", 0, 0, 0], ["Eu", "2d", 0, 0.5, 0.5], ["I", "4i", 0.131, 0, 0.7977], ["I", "4i", 0.368, 0, 0.7011]], "relaxed_in": "r²SCAN+rVV10", "starting_structure": "a calculated one, made by putting other elements into a structure from the Materials Project or the Crystallography Open Database and relaxing it with the learned potential PET-OMat"}, "values": {"filled_shells": {"Pb 6s": {"electrons_per_atom": 2.0, "centre_eV": -9.01, "lower_mark_eV": -10.6, "upper_mark_eV": -3.4}, "Pb 6p": {"electrons_per_atom": 1.6, "centre_eV": null, "lower_mark_eV": null, "upper_mark_eV": -3.8}, "Eu 5d": {"electrons_per_atom": 1.3, "centre_eV": null, "lower_mark_eV": null, "upper_mark_eV": -3.1}, "Eu 4f": {"electrons_per_atom": 7.0, "centre_eV": -0.1, "lower_mark_eV": -0.1, "upper_mark_eV": -0.1}, "I 5p": {"electrons_per_atom": 5.3, "centre_eV": -3.74, "lower_mark_eV": -4.8, "upper_mark_eV": -2.9}}, "shares_within_0.3_eV_of_the_valence_band_top_percent": {"Eu 4f": 99, "I 5p": 1}, "shares_within_0.3_eV_of_the_conduction_band_bottom_percent": {"Pb 6p": 74, "I 5p": 12, "Eu 5d": 1, "Eu 4f": 1, "the rest": 12}, "shares_of_the_highest_filled_state_percent": {"Eu 4f": 97, "I 5p": 3}, "shares_of_the_lowest_empty_state_percent": {"Pb 6p": 77, "I 5p": 9, "the rest": 13}, "other_spins_edge_below_the_valence_band_top_eV": 2.32, "other_spins_edge_above_the_conduction_band_bottom_eV": 0.02, "top_and_bottom_have_opposite_spins": true}, "ground_state": {"method": "r²SCAN+rVV10", "program": "our DFT code", "energy_above_hull_meV_per_atom": 4, "magnetic_order": "ferromagnetic", "kind_of_order_is_decided_in_this_method": false}, "notes_on_the_results": {"notes": ["Part of Pb 6p lies far down, among the s bands, which pull its lower mark down to −12.7 eV, and can pull its centre too, which comes out at −5.26 eV, so neither is given as a value.", "Part of Eu 5d lies far down, among the s bands, which pull its lower mark down to −13.9 eV, and can pull its centre too, which comes out at −5.57 eV, so neither is given as a value.", "The remaining notes are on the crystal's structure and ground state.", "The magnetic order is undecided, since the lowest states are too close to rank with confidence."]}, "run_times": {"this_property": ["Our DFT code, r²SCAN+rVV10 single point with density of states (6 atoms, 245 k-points, 1,352-point k-mesh for the density of states, spin-polarised): 2.1 min on 16 vCPUs (Intel Xeon)."]}}